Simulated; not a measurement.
{"formula": "Sr3MgNb2O9", "space_group": "P-3m1", "property": "electronic permittivity and Born charges", "method": {"name": "HSE06 perturbation theory, with the ions held, on the structure from r²SCAN", "program": "dft", "known_error": "In our tests of HSE06 on 19 crystals without moments, the electronic permittivity was typically 2% from the measured one, and at worst 35% too low."}, "notes": ["The indices and the reflectance, at normal incidence, hold well below the gap and above the vibrations, and the polarisability is by Clausius and Mossotti's relation. A single permittivity is a mean over directions, and the single index and the reflectance follow from the mean electronic permittivity. The principal indices are listed lowest first, and the birefringence is their spread.", "Tensors have x along a and y in the plane of a and b, and a Born tensor is that of the atom at its site's listed position, with a row for each direction of the field. An element's sites are numbered in the structure's order.", "The remaining notes are on the crystal's structure and ground state.", "In a wide-gap oxide of Ti, V, Nb, Ta, Mo or W, the gap in r²SCAN is typically 0 to 15% below the measured edge of absorption, by our tests."], "caution": "Some of these results are doubtful; see the notes after them.", "structure": {"cell": {"a": 5.66, "c": 6.948}, "sites": [["Sr", "1a", 0, 0, 0], ["Sr", "2d", "1/3", "2/3", 0.3323], ["Mg", "1b", 0, 0, 0.5], ["Nb", "2d", "1/3", "2/3", 0.8189], ["O", "3e", 0.5, 0, 0], ["O", "6i", 0.169, 0.831, 0.6717]], "relaxed_in": "r²SCAN", "starting_structure": "a calculated one, made by putting other elements into a structure from the Materials Project or the Crystallography Open Database and relaxing it with the learned potential PET-OMat"}, "values": {"electronic_permittivity": 4.04, "refractive_index": 2.01, "principal_refractive_indices": [1.989, 2.02, 2.02], "birefringence": 0.031, "reflectance_below_the_gap": 0.112, "electronic_polarisability_Å3_per_formula_unit": 23.1, "electronic_permittivity_tensor": [[4.08, 0, 0], [0, 4.08, 0], [0, 0, 3.96]], "born_charges_e": [{"site": "Sr1", "mean": 2.52, "tensor": [[2.81, 0, 0], [0, 2.81, 0], [0, 0, 1.94]]}, {"site": "Sr2", "mean": 2.57, "tensor": [[2.44, 0, 0], [0, 2.44, 0], [0, 0, 2.84]]}, {"site": "Mg", "mean": 2.76, "tensor": [[2.71, 0, 0], [0, 2.71, 0], [0, 0, 2.86]]}, {"site": "Nb", "mean": 6.48, "tensor": [[6.69, 0, 0], [0, 6.69, 0], [0, 0, 6.06]]}, {"site": "O1", "mean": -2.84, "tensor": [[-1.71, 0, 0], [0, -4.09, -1.78], [0, -1.4, -2.71]]}, {"site": "O2", "mean": -2.48, "tensor": [[-2.83, 0.55, -0.66], [0.55, -2.19, 0.38], [-0.76, 0.44, -2.41]]}]}, "ground_state": {"method": "r²SCAN", "program": "dft", "energy_above_hull_meV_per_atom": 11, "magnetic_order": "none"}, "notes_on_the_results": {"notes": ["The structure's stability wasn't tested in HSE06. In r²SCAN a vibration at Γ is imaginary, at 40i cm⁻¹.", "The remaining notes are on the crystal's structure and ground state.", "The crystal lies 11 meV per atom above another structure of this formula, one from our own calculations in space group P-3c1."]}, "run_times": {"this_property": ["HSE06 single point (15 atoms, 18 k-points): 9 s on 16 vCPUs (AMD EPYC).", "HSE06 DFPT permittivity and Born charges with their ground state (15 atoms, 18 k-points, further k-points of its own for the field's response): 44 s on 16 vCPUs (AMD EPYC).", "Together these used 14 vCPU-minutes."]}}